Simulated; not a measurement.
{"material": "β-Al₁.₅In₀.₂₅Ga₀.₂₅O₃/β-Al₀.₇₅Ga₁.₂₅O₃ on β-Al₁.₅In₀.₂₅Ga₀.₂₅O₃(−201)", "family": "junctions of β-Ga₂O₃'s alloys", "design": {"substrate": "beta-Al1.5In0.25Ga0.25O3", "face": "-201", "first": "beta-Al1.5In0.25Ga0.25O3", "second": "beta-Al0.75Ga1.25O3"}, "junction": "β-Al₁.₅In₀.₂₅Ga₀.₂₅O₃/β-Al₀.₇₅Ga₁.₂₅O₃ on β-Al₁.₅In₀.₂₅Ga₀.₂₅O₃(−201)", "structure": "β-gallia", "substrate": "β-Al₁.₅In₀.₂₅Ga₀.₂₅O₃", "face": "(−201)", "method": {"program": "dft", "version": "0.2.0 for most permittivities and relaxations of superlattices", "settings": "PAW at 520 eV. Each layer is relaxed in r²SCAN as a strained bulk crystal. Its band edges are those of a dielectric-dependent hybrid, which is PBE0 with its share of exact exchange set once to the inverse of the layer's electronic permittivity in r²SCAN. r²SCAN adds the shifts from a finer k-mesh and from spin–orbit coupling. The potentials at the atoms of an r²SCAN superlattice line up the two layers, whose middles are held while the interfaces relax, and the barriers are the mean of its two interfaces'."}, "check_against_measurements": {"summary": "The barrier for electrons was compared with 10 measured junctions of β-(Al,Ga)₂O₃ on β-Ga₂O₃ (Bhuiyan et al., 2020, 2021 and 2023; Wakabayashi et al., 2018), each a valence offset from photoemission plus measured gaps, with up to 52% Al, which was rounded to eighths. Its mean error was 0.07 eV in a value and 0.12 eV in a change between two junctions, but nine of the ten come from one laboratory and are uncertain by 0.15 to 0.2 eV, and four are on (100), which isn't offered here since its calculated value depends by up to 0.2 eV on where the alloy's cell is cut. The barrier for holes, on which the type of alignment rests, failed its check, and the face's effect, alloys with In or more Al, other substrates and the gaps are unchecked.", "properties": {"barrier for electrons": {"bar": "met", "least_change_taken_as_resolved": "0.2 eV"}}, "failed": {"barrier for holes": "an error in a change of 0.133 eV, against a bar of 0.06 and 0.125 for predicting no change"}}, "warnings": "An alloy is one small ordered cell, the interfaces are undoped, and the atoms don't vibrate. Whether a layer could be grown, or would relax its strain, separate or take another structure, is untested.", "definitions": "The barrier for electrons is the second layer's conduction edge less the first's, and that for holes is the first's valence edge less the second's. Of the four methods, the last is the result, and the only one that the check against measurements speaks of. The substrate only sets the lattice in the plane. Strain is positive under tension, against a lattice that in an alloy is interpolated linearly between calculated ones.", "barriers_from_the_first_layer_into_the_second_eV": {"r²SCAN": {"electrons": -0.403, "holes": 0.164}, "HSE06": {"electrons": -0.339, "holes": 0.145}, "dielectric-dependent hybrid": {"electrons": -0.412, "holes": -0.013}, "that hybrid with spin–orbit coupling": {"electrons": -0.412, "holes": -0.012}}, "calculated_alignment": "between straddling and staggered, as one barrier is under 0.1 eV", "layers": [{"material": "β-Al₁.₅In₀.₂₅Ga₀.₂₅O₃", "is_an_ordered_model_of_an_alloy": true, "strains_along_the_cell_vectors_in_the_plane_percent": [0.0, 0.0], "principal_strains_in_the_plane_percent": [0.0, 0.0], "strain_along_the_growth_percent": 0.05, "mean_bonds_A": {"In–O": 2.127, "Al–O": 1.947, "Al–O in tetrahedra": 1.778, "Ga–O in tetrahedra": 1.824}, "electronic_permittivity_r2scan": 3.21, "share_of_exact_exchange": 0.312, "orbitals_of_the_edges_r2scan": {"valence": {"O 2p": 0.978, "Al 3p": 0.013}, "conduction": {"O 2s": 0.277, "O 2p": 0.119, "In 5s": 0.219, "Al 3s": 0.197, "Al 3p": 0.02, "Ga 4s": 0.158, "Ga 4p": 0.006}}, "gap_eV": {"r²SCAN": 3.886, "HSE06": 4.975, "dielectric-dependent hybrid": 6.357, "that hybrid with spin–orbit coupling": 6.357}, "structure_before_relaxing_A": {"symbols": ["O", "O", "O", "O", "O", "O", "O", "O", "O", "O", "O", "O", "In", "Al", "Al", "Al", "Al", "Ga", "Al", "Al"], "cell": [[14.581668, 0.0, 0.0], [0.0, 2.989, 0.0], [3.377849, 0.0, 4.614878]], "positions": [[3.255622, 0.0, 1.001429], [10.546455, 1.4945, 1.001429], [12.918819, 0.0, 1.015273], [5.627985, 1.4945, 1.015273], [8.127637, 0.0, 1.222943], [15.418471, 1.4945, 1.222943], [9.831879, 0.0, 3.391935], [2.541046, 1.4945, 3.391935], [5.040697, 0.0, 3.599605], [12.331531, 1.4945, 3.599605], [14.703895, 0.0, 3.613449], [7.413061, 1.4945, 3.613449], [4.978034, 0.0, 0.027689], [12.268868, 1.4945, 0.027689], [12.981482, 0.0, 4.587189], [5.690648, 1.4945, 4.587189], [14.569789, 0.0, 1.776728], [7.278955, 1.4945, 1.776728], [3.389727, 0.0, 2.83815], [10.680561, 1.4945, 2.83815]]}, "structure_after_relaxing_A": {"symbols": ["O", "O", "O", "O", "O", "O", "O", "O", "O", "O", "O", "O", "In", "Al", "Al", "Al", "Al", "Ga", "Al", "Al"], "cell": [[14.581668, 0.0, 0.0], [0.0, 2.989, 0.0], [3.401201, 0.0, 4.617231]], "positions": [[3.060027, 0.0, 1.080276], [10.655278, 1.4945, 0.969368], [12.950444, -0.0, 0.964897], [5.697221, 1.4945, 1.181013], [8.30232, -0.0, 1.197126], [15.30404, 1.4945, 1.263671], [10.097122, -0.0, 3.284581], [2.51021, 1.4945, 3.397741], [4.851044, 0.0, 3.715234], [12.425106, 1.4945, 3.629842], [14.730612, -0.0, 3.584162], [7.224386, 1.4945, 3.579163], [4.975164, -0.0, -0.030193], [12.290438, 1.4945, -0.020433], [13.112537, -0.0, 4.580573], [5.530742, 1.4945, 4.648814], [14.527339, 0.0, 1.780743], [7.400156, 1.4945, 1.737065], [3.295655, 0.0, 2.870034], [10.888844, 1.4945, 2.758629]]}}, {"material": "β-Al₀.₇₅Ga₁.₂₅O₃", "is_an_ordered_model_of_an_alloy": true, "strains_along_the_cell_vectors_in_the_plane_percent": [0.35, -0.07], "principal_strains_in_the_plane_percent": [-0.07, 0.35], "strain_along_the_growth_percent": -0.23, "mean_bonds_A": {"Al–O": 1.937, "Ga–O": 1.989, "Ga–O in tetrahedra": 1.844}, "electronic_permittivity_r2scan": 3.45, "share_of_exact_exchange": 0.29, "orbitals_of_the_edges_r2scan": {"valence": {"O 2p": 0.985, "Ga 4p": 0.005}, "conduction": {"O 2s": 0.308, "O 2p": 0.052, "Al 3s": 0.131, "Ga 4s": 0.496, "Ga 4p": 0.01}}, "gap_eV": {"r²SCAN": 3.647, "HSE06": 4.781, "dielectric-dependent hybrid": 5.932, "that hybrid with spin–orbit coupling": 5.933}, "structure_before_relaxing_A": {"symbols": ["O", "O", "O", "O", "O", "O", "O", "O", "O", "O", "O", "O", "Al", "Al", "Al", "Ga", "Ga", "Ga", "Ga", "Ga"], "cell": [[14.581668, 0.0, 0.0], [0.0, 2.989, 0.0], [3.3824, 0.0, 4.629]], "positions": [[3.256609, 0.0, 1.004493], [10.547443, 1.4945, 1.004493], [12.91982, 0.0, 1.01838], [5.628987, 1.4945, 1.01838], [8.128843, 0.0, 1.226685], [15.419677, 1.4945, 1.226685], [9.835224, 0.0, 3.402315], [2.54439, 1.4945, 3.402315], [5.044247, 0.0, 3.61062], [12.335081, 1.4945, 3.61062], [14.707458, 0.0, 3.624507], [7.416624, 1.4945, 3.624507], [4.978061, 0.0, 0.027774], [12.268895, 1.4945, 0.027774], [12.986006, 0.0, 4.601226], [5.695172, 1.4945, 4.601226], [14.571541, 0.0, 1.782165], [7.280708, 1.4945, 1.782165], [3.392526, 0.0, 2.846835], [10.68336, 1.4945, 2.846835]]}, "structure_after_relaxing_A": {"symbols": ["O", "O", "O", "O", "O", "O", "O", "O", "O", "O", "O", "O", "Al", "Al", "Al", "Ga", "Ga", "Ga", "Ga", "Ga"], "cell": [[14.581668, 0.0, 0.0], [0.0, 2.989, 0.0], [3.403637, 0.0, 4.622524]], "positions": [[3.32162, 0.0, 0.9946], [10.563495, 1.4945, 0.98199], [12.879181, 0.0, 0.976951], [5.655152, 1.4945, 0.959552], [8.197882, 0.0, 1.179696], [15.413762, 1.4945, 1.223202], [9.831738, 0.0, 3.431494], [2.484622, 1.4945, 3.444532], [5.053941, 0.0, 3.586762], [12.379521, 1.4945, 3.645867], [14.694083, 0.0, 3.65785], [7.481314, 1.4945, 3.625438], [5.000109, 0.0, 0.006966], [12.228364, 1.4945, 0.016829], [13.024613, 0.0, 4.618507], [5.726398, 1.4945, 4.608132], [14.517087, 0.0, 1.796145], [7.303174, 1.4945, 1.762325], [3.373948, 0.0, 2.857951], [10.723036, 1.4945, 2.850449]]}}], "superlattice": {"thicknesses_A": {"β-Al₀.₇₅Ga₁.₂₅O₃": 13.9, "β-Al₁.₅In₀.₂₅Ga₀.₂₅O₃": 13.9}, "atoms_held": [1, 4, 7, 10, 13, 16, 19, 22, 25, 28, 31, 34, 37, 40, 43, 46, 49, 52, 55, 58, 61, 64, 67, 70, 73, 76, 79, 82, 85, 88, 91, 94, 97, 100, 103, 106, 109, 112, 115, 118], "structure_before_relaxing_A": {"symbols": ["O", "O", "O", "O", "O", "O", "O", "O", "O", "O", "O", "O", "O", "O", "O", "O", "O", "O", "O", "O", "O", "O", "O", "O", "O", "O", "O", "O", "O", "O", "O", "O", "O", "O", "O", "O", "Al", "Al", "Al", "Al", "Al", "Al", "Al", "Al", "Al", "Ga", "Ga", "Ga", "Ga", "Ga", "Ga", "Ga", "Ga", "Ga", "Ga", "Ga", "Ga", "Ga", "Ga", "Ga", "O", "O", "O", "O", "O", "O", "O", "O", "O", "O", "O", "O", "O", "O", "O", "O", "O", "O", "O", "O", "O", "O", "O", "O", "O", "O", "O", "O", "O", "O", "O", "O", "O", "O", "O", "O", "In", "In", "In", "Al", "Al", "Al", "Al", "Al", "Al", "Al", "Al", "Al", "Al", "Al", "Al", "Ga", "Ga", "Ga", "Al", "Al", "Al", "Al", "Al", "Al"], "cell": [[14.581668, 0.0, 0.0], [0.0, 2.989, 0.0], [5.832846, 0.0, 27.719265]], "positions": [[3.32162, 0.0, 0.9946], [6.725258, 0.0, 5.617124], [10.128894, 0.0, 10.239648], [10.563496, 1.4945, 0.98199], [13.967132, 1.4945, 5.604514], [2.789102, 1.4945, 10.227038], [12.879182, 0.0, 0.976951], [1.701151, 0.0, 5.599475], [5.104788, 0.0, 10.221999], [5.655153, 1.4945, 0.959552], [9.05879, 1.4945, 5.582076], [12.462427, 1.4945, 10.2046], [8.197882, 0.0, 1.179696], [11.60152, 0.0, 5.80222], [15.005156, 0.0, 10.424744], [0.832095, 1.4945, 1.223202], [4.235732, 1.4945, 5.845726], [7.639369, 1.4945, 10.46825], [9.831738, 0.0, 3.431494], [13.235376, 0.0, 8.054018], [16.639012, 0.0, 12.676542], [2.484623, 1.4945, 3.444532], [5.88826, 1.4945, 8.067056], [9.291896, 1.4945, 12.68958], [5.053942, 0.0, 3.586762], [8.457579, 0.0, 8.209286], [11.861216, 0.0, 12.83181], [12.379522, 1.4945, 3.645867], [15.783159, 1.4945, 8.268391], [4.605128, 1.4945, 12.890915], [14.694084, 0.0, 3.65785], [3.516053, 0.0, 8.280374], [6.91969, 0.0, 12.902898], [7.481315, 1.4945, 3.625438], [10.884952, 1.4945, 8.247962], [14.288589, 1.4945, 12.870486], [5.00011, 0.0, 0.006966], [8.403746, 0.0, 4.62949], [11.807383, 0.0, 9.252014], [12.228365, 1.4945, 0.016829], [1.050334, 1.4945, 4.639353], [4.453971, 1.4945, 9.261877], [13.024614, 0.0, 4.618507], [16.42825, 0.0, 9.241031], [5.25022, 0.0, 13.863555], [5.726398, 1.4945, 4.608132], [9.130036, 1.4945, 9.230656], [12.533673, 1.4945, 13.85318], [14.517088, 0.0, 1.796145], [3.339057, 0.0, 6.418669], [6.742694, 0.0, 11.041193], [7.303175, 1.4945, 1.762325], [10.706812, 1.4945, 6.384849], [14.110448, 1.4945, 11.007373], [3.373948, 0.0, 2.857951], [6.777585, 0.0, 7.480475], [10.181222, 0.0, 12.102999], [10.723037, 1.4945, 2.850449], [14.126674, 1.4945, 7.472973], [2.948643, 1.4945, 12.095497], [13.270938, 0.0, 14.947848], [16.672139, 0.0, 19.565079], [5.491672, 0.0, 24.18231], [6.284521, 1.4945, 14.83694], [9.685722, 1.4945, 19.454171], [13.086923, 1.4945, 24.071402], [8.579687, 0.0, 14.832469], [11.980888, 0.0, 19.4497], [15.382089, 0.0, 24.066931], [15.908132, 1.4945, 15.048585], [4.727665, 1.4945, 19.665816], [8.128866, 1.4945, 24.283047], [3.931563, 0.0, 15.064698], [7.332764, 0.0, 19.681929], [10.733965, 0.0, 24.29916], [10.933283, 1.4945, 15.131243], [14.334484, 1.4945, 19.748474], [17.735685, 1.4945, 24.365705], [5.726365, 0.0, 17.152153], [9.127566, 0.0, 21.769384], [12.528767, 0.0, 26.386615], [12.721121, 1.4945, 17.265313], [16.122322, 1.4945, 21.882544], [19.523523, 1.4945, 26.499775], [15.061955, 0.0, 17.582806], [18.463156, 0.0, 22.200037], [7.282689, 0.0, 26.817268], [8.054349, 1.4945, 17.497414], [11.45555, 1.4945, 22.114645], [14.856751, 1.4945, 26.731876], [10.359855, 0.0, 17.451734], [13.761056, 0.0, 22.068965], [17.162257, 0.0, 26.686196], [17.435297, 1.4945, 17.446735], [6.25483, 1.4945, 22.063966], [9.656031, 1.4945, 26.681197], [15.186075, 0.0, 13.837379], [4.005608, 0.0, 18.45461], [7.406809, 0.0, 23.071841], [7.919681, 1.4945, 13.847139], [11.320882, 1.4945, 18.46437], [14.722083, 1.4945, 23.081601], [8.74178, 0.0, 18.448145], [12.142981, 0.0, 23.065376], [15.544182, 0.0, 27.682607], [15.741653, 1.4945, 18.516386], [19.142854, 1.4945, 23.133617], [2.129541, 1.4945, 0.031583], [10.156582, 0.0, 15.648315], [13.557783, 0.0, 20.265546], [16.958984, 0.0, 24.882777], [17.611067, 1.4945, 15.604637], [6.4306, 1.4945, 20.221868], [9.831801, 1.4945, 24.839099], [13.506566, 0.0, 16.737606], [16.907767, 0.0, 21.354837], [5.7273, 0.0, 25.972068], [6.518087, 1.4945, 16.626201], [9.919288, 1.4945, 21.243432], [13.320489, 1.4945, 25.860663]]}, "structure_after_relaxing_A": {"symbols": ["O", "O", "O", "O", "O", "O", "O", "O", "O", "O", "O", "O", "O", "O", "O", "O", "O", "O", "O", "O", "O", "O", "O", "O", "O", "O", "O", "O", "O", "O", "O", "O", "O", "O", "O", "O", "Al", "Al", "Al", "Al", "Al", "Al", "Al", "Al", "Al", "Ga", "Ga", "Ga", "Ga", "Ga", "Ga", "Ga", "Ga", "Ga", "Ga", "Ga", "Ga", "Ga", "Ga", "Ga", "O", "O", "O", "O", "O", "O", "O", "O", "O", "O", "O", "O", "O", "O", "O", "O", "O", "O", "O", "O", "O", "O", "O", "O", "O", "O", "O", "O", "O", "O", "O", "O", "O", "O", "O", "O", "In", "In", "In", "Al", "Al", "Al", "Al", "Al", "Al", "Al", "Al", "Al", "Al", "Al", "Al", "Ga", "Ga", "Ga", "Al", "Al", "Al", "Al", "Al", "Al"], "cell": [[14.581668, 0.0, 0.0], [0.0, 2.989, 0.0], [5.832846, 0.0, 27.719265]], "positions": [[3.264827, -0.0, 0.94618], [6.725258, 0.0, 5.617124], [10.116487, -0.0, 10.226815], [10.56145, 1.4945, 0.936937], [13.967132, 1.4945, 5.604514], [2.801992, 1.4945, 10.183834], [12.892694, -0.0, 0.9361], [1.701151, 0.0, 5.599475], [5.087548, 0.0, 10.248309], [5.659117, 1.4945, 0.941985], [9.05879, 1.4945, 5.582076], [12.424154, 1.4945, 10.179944], [8.202318, -0.0, 1.175536], [11.60152, 0.0, 5.80222], [15.013244, 0.0, 10.439397], [0.881907, 1.4945, 1.211355], [4.235732, 1.4945, 5.845726], [7.622435, 1.4945, 10.456838], [9.830246, -0.0, 3.418184], [13.235376, 0.0, 8.054018], [16.881019, -0.0, 12.589683], [2.4891, 1.4945, 3.446417], [5.88826, 1.4945, 8.067056], [9.276826, 1.4945, 12.659868], [5.03581, -0.0, 3.568963], [8.457579, 0.0, 8.209286], [11.764196, 0.0, 12.907853], [12.364269, 1.4945, 3.636919], [15.783159, 1.4945, 8.268391], [4.746483, 1.4945, 12.916208], [14.689104, -0.0, 3.641233], [3.516053, 0.0, 8.280374], [6.990757, 0.0, 12.916821], [7.475037, 1.4945, 3.622084], [10.884952, 1.4945, 8.247962], [14.075459, 1.4945, 12.783079], [4.987685, -0.0, 0.002437], [8.403746, 0.0, 4.62949], [11.783997, -0.0, 9.222775], [12.232302, 1.4945, -0.032567], [1.050334, 1.4945, 4.639353], [4.452875, 1.4945, 9.232], [13.018214, -0.0, 4.595654], [16.42825, 0.0, 9.241031], [5.366104, 0.0, 13.897234], [5.713761, 1.4945, 4.586682], [9.130036, 1.4945, 9.230656], [12.386911, 1.4945, 13.943776], [14.54337, -0.0, 1.759326], [3.339057, 0.0, 6.418669], [6.744506, 0.0, 11.060051], [7.310239, 1.4945, 1.753594], [10.706812, 1.4945, 6.384849], [14.069835, 1.4945, 10.935458], [3.351923, -0.0, 2.813133], [6.777585, 0.0, 7.480475], [10.151709, -0.0, 12.083392], [10.714837, 1.4945, 2.811371], [14.126674, 1.4945, 7.472973], [3.163319, 1.4945, 12.006331], [13.323102, 0.0, 14.995693], [16.672139, 0.0, 19.565079], [5.504865, 0.0, 24.194566], [6.288768, 1.4945, 14.887956], [9.685722, 1.4945, 19.454171], [13.068508, 1.4945, 24.117731], [8.569001, 0.0, 14.875052], [11.980888, 0.0, 19.4497], [15.395275, -0.0, 24.048518], [15.890652, 1.4945, 15.060725], [4.727665, 1.4945, 19.665816], [8.171624, 1.4945, 24.31055], [3.9279, 0.0, 15.080997], [7.332764, 0.0, 19.681929], [10.724812, -0.0, 24.267861], [10.888843, 1.4945, 15.160255], [14.334484, 1.4945, 19.748474], [17.747631, 1.4945, 24.375583], [5.735632, 0.0, 17.179372], [9.127566, 0.0, 21.769384], [12.296734, 0.0, 26.476422], [12.723785, 1.4945, 17.271667], [16.122322, 1.4945, 21.882544], [19.542027, 1.4945, 26.528202], [15.078112, 0.0, 17.602722], [18.463156, 0.0, 22.200037], [7.375808, -0.0, 26.759314], [8.072906, 1.4945, 17.507331], [11.45555, 1.4945, 22.114645], [14.71991, 1.4945, 26.72025], [10.366989, 0.0, 17.472795], [13.761056, 0.0, 22.068965], [17.096282, -0.0, 26.678147], [17.437432, 1.4945, 17.450932], [6.25483, 1.4945, 22.063966], [9.869799, 1.4945, 26.75227], [15.188591, -0.0, 13.826614], [4.005608, 0.0, 18.45461], [7.426635, 0.0, 23.101239], [7.921674, 1.4945, 13.89909], [11.320882, 1.4945, 18.46437], [14.72148, 1.4945, 23.108547], [8.749104, 0.0, 18.473784], [12.142981, 0.0, 23.065376], [15.430442, -0.0, 27.662096], [15.754284, 1.4945, 18.53702], [19.142854, 1.4945, 23.133617], [2.275498, 1.4945, -0.052609], [10.131393, 0.0, 15.691204], [13.557783, 0.0, 20.265546], [16.956218, -0.0, 24.872162], [17.591891, 1.4945, 15.609237], [6.4306, 1.4945, 20.221868], [9.881042, 1.4945, 24.894504], [13.527681, 0.0, 16.781602], [16.907767, 0.0, 21.354837], [5.759401, 0.0, 25.988059], [6.526352, 1.4945, 16.66959], [9.919288, 1.4945, 21.243432], [13.128469, 1.4945, 25.939864]]}}, "run_times": ["r²SCAN relaxation of a strained layer in the DFT code, 2 runs (20 atoms): 22 to 24 s each on 16 vCPUs (AMD EPYC).", "r²SCAN bands and permittivity of a strained layer in the DFT code, 2 runs (20 atoms): 37 s each on 16 vCPUs (AMD EPYC).", "r²SCAN, HSE06, dielectric-dependent hybrid and spin–orbit levels of a strained layer in the DFT code, 2 runs (20 atoms): 44 to 61 s each on 16 vCPUs (AMD EPYC, Intel Xeon).", "r²SCAN relaxation of the superlattice (120 atoms): 52 s on 16 vCPUs (AMD EPYC)."]}